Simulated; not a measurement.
{"formula": "GaC4N2H4Cl3", "space_group": "C2/c", "property": "Seebeck coefficient against doping and temperature", "of": {"carriers": "holes"}, "method": {"name": "Boltzmann equation at a constant relaxation time, on r²SCAN's bands with spin–orbit coupling and without rVV10", "program": "The DFT code and BoltzTraP2 26.3.1", "known_error": "In our only tests with gaps over 1 eV in r²SCAN, on three oxides and TiCoSb, whose gaps reach 2.2 eV, it fell short of all 14 measured coefficients, typically by a third. Our checks add no k-points between the lines that a note describes, so a value can occasionally be off by several times what they show, above all where many bands cross near an edge, as in a supercell."}, "notes": ["Each mass is that of one parabolic band with as many holes and the same conductivity or Seebeck coefficient.", "The values without an axis are for grains of all orientations side by side. In so low a symmetry the axes are the conductivity's principal ones, which are found anew at each doping and temperature.", "While one sign of carrier conducts, the coefficient depends on how the relaxation time changes with energy, and not on its length. The second set of values has scattering in proportion to the density of states, which in doped crystals missed measurements by more, nearly always falling short, and sometimes had the wrong sign.", "Doping only moves the Fermi level in the static crystal's bands, which is crude at 10²¹ per cm³. Phonon drag and polarons are left out, and whether the crystal can be so doped or so heated isn't calculated.", "The remaining notes are on the crystal's structure and ground state.", "The gap in r²SCAN+rVV10 is typically 20 to 30% too narrow, by our tests."], "caution": "Some of these results are doubtful; see the notes after them.", "structure": {"cell": {"a": 10.996, "b": 6.298, "c": 11.473, "beta": 101.4}, "sites": [["Ga", "4e", 0, 0.2205, 0.25], ["C", "8f", 0.1699, 0.0883, 0.4858], ["C", "8f", 0.2367, 0.3966, 0.4139], ["N", "8f", 0.1572, 0.2345, 0.4002], ["H", "8f", 0.1062, 0.0445, 0.9737], ["H", "8f", 0.2259, 0.4844, 0.8446], ["Cl", "4e", 0, 0.8728, 0.25], ["Cl", "8f", 0.1098, 0.3799, 0.135]], "relaxed_in": "r²SCAN+rVV10", "starting_structure": "a measured one from the Crystallography Open Database"}, "values": {"net_doping_per_cm3": [1e+18, 1e+19, 1e+20, 1e+21], "seebeck_coefficient_microvolt_per_K": {"300 K": [729, 530, 333, 140], "600 K": [792, 593, 395, 197], "900 K": [830, 631, 433, 235]}, "seebeck_coefficient_with_scattering_by_density_of_states_microvolt_per_K": {"300 K": [675, 477, 281, 100], "600 K": [756, 557, 359, 164], "900 K": [800, 602, 403, 206]}, "seebeck_coefficient_by_axis_microvolt_per_K": {"best conducting": {"300 K": [728, 529, 331, 135], "600 K": [778, 579, 380, 180], "900 K": [809, 610, 412, 212]}, "second": {"300 K": [734, 536, 340, 162], "600 K": [834, 636, 438, 246], "900 K": [877, 679, 480, 284]}, "third": {"300 K": [732, 534, 337, 155], "600 K": [827, 629, 431, 238], "900 K": [870, 671, 473, 276]}}, "conductivity_over_relaxation_time_1e18_per_ohm_m_s": {"300 K": [0.0077, 0.077, 0.75, 6.4], "600 K": [0.0043, 0.043, 0.43, 3.8], "900 K": [0.0029, 0.029, 0.28, 2.6]}, "conductivity_over_relaxation_time_by_axis_1e18_per_ohm_m_s": {"best conducting": {"300 K": [0.018, 0.18, 1.8, 15], "600 K": [0.0096, 0.096, 0.94, 8.3], "900 K": [0.0058, 0.058, 0.58, 5.2]}, "second": {"300 K": [0.0026, 0.026, 0.25, 2.1], "600 K": [0.0018, 0.018, 0.18, 1.7], "900 K": [0.0015, 0.015, 0.15, 1.4]}, "third": {"300 K": [0.0024, 0.024, 0.24, 2.0], "600 K": [0.0016, 0.016, 0.16, 1.5], "900 K": [0.0013, 0.013, 0.13, 1.2]}}, "fermi_level_below_the_valence_band_top_eV": {"300 K": [-0.16, -0.1, -0.04, 0.03], "600 K": [-0.39, -0.27, -0.15, -0.02], "900 K": [-0.63, -0.45, -0.27, -0.09]}, "conductivity_mass_in_electron_masses": {"300 K": [3.7, 3.7, 3.7, 4.4], "600 K": [6.5, 6.5, 6.6, 7.4], "900 K": [9.9, 9.9, 10, 11]}, "seebeck_mass_in_electron_masses": {"300 K": [6.2, 6.2, 6.1, 5.6], "600 K": [5.0, 5.0, 5.0, 4.7], "900 K": [4.5, 4.5, 4.5, 4.3]}, "highest_power_factor_over_relaxation_time_1e10_W_per_m_K2_s": {"300 K": 14, "600 K": 15, "900 K": 14}, "doping_at_that_power_factor_per_cm3": {"300 K": 6e+20, "600 K": 1e+21, "900 K": 1e+21}, "seebeck_coefficient_at_that_power_factor_microvolt_per_K": {"300 K": 184, "600 K": 197, "900 K": 235}, "gap_of_these_bands_eV": 3.48}, "ground_state": {"method": "r²SCAN+rVV10", "program": "dft", "energy_above_hull_meV_per_atom": 205, "magnetic_order": "none"}, "notes_on_the_results": {"notes": ["The bands have a gap of 3.48 eV, against a gap of 3.49 eV without spin–orbit coupling.", "Within 0.3 eV of their top, the valence bands have maxima at a point near k = (1, 0.19, 0) (2 valleys), at the zone-boundary point k = (0.5, 0.5, −0.5) (2 valleys, 0.01 eV lower), at Γ (one valley, 0.05 eV lower), at a point near k = (0, 0.5, 0) (2 valleys, 0.08 eV lower) and further off at other points. Here k is in the reciprocal axes of the conventional cell. Valleys with a barrier of under 15 meV between them count as one. Where two bands cross, the interpolation can make the crossing look like a valley.", "The sums count the calculated bands' states within 1.2 eV of the band edges, with BoltzTraP2's limit on the Fermi function's argument (fd._FD_XMAX) set to 60. For the second set, our script finds the mean squared velocity at each energy in bins of 0.005 meV, on up to eight randomly shifted k-meshes.", "BoltzTraP2 interpolated the bands from 414 k-points that symmetry leaves distinct, and misses further points near the edges by about 1 meV. The crystal's lattice planes lie up to 11.2 Å apart, so each k-point near a band edge was put on a line of 12 across the zone, at right angles to those planes. As a check, the sums were repeated with lines of half as many, and with a Fourier series that is smoother from one line to the next, each time with other random shifts. That changes the given tables of Seebeck coefficients and conductivities by 2% or less, with a coefficient's size taken as at least 86 μV/K and at most 500.", "The highest power factor is sought among the dopings of 10¹⁷ to 10²¹ per cm³ that give the coefficient the carriers' own sign, and leave the Fermi level within 0.5 eV of the gap. At 600 and 900 K it is still rising at one of those limits."]}, "run_times": {"this_property": ["r²SCAN single point (28 atoms, 24 k-points): 10 s on 4 vCPUs (AMD EPYC).", "r²SCAN single point (28 atoms, 108 k-points): 11 s on 16 vCPUs (AMD EPYC).", "r²SCAN single point with band energies, 3 runs (28 atoms, 24 k-points): from 7 s (bands at 32 k-points) to 16 s (bands at 79 k-points) on 16 vCPUs (AMD EPYC), summing to 30 s.", "r²SCAN+SOC single point with band energies, 2 runs (28 atoms, 24 k-points): 26 s (bands at 34 k-points) and 64 s (bands at 106 k-points) on 16 vCPUs (AMD EPYC).", "r²SCAN+SOC single point with band energies, 2 runs (28 atoms, 24 k-points, bands at 158 k-points): 66 s to 4.2 min each on 16 vCPUs (Intel Xeon).", "BoltzTraP2, band interpolation and Boltzmann transport, 3 runs (28 atoms, 18 bands): from 18 s (210 irreducible k-points) to 25 s (414 irreducible k-points) on 4 vCPUs (AMD EPYC), summing to 64 s.", "BoltzTraP2, band interpolation and search for valleys (28 atoms, 18 bands, 104 irreducible k-points): 2 s on 4 vCPUs (Intel Xeon).", "Together these used 2.1 vCPU-hours."]}}